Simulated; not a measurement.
{"formula": "Ba6Te3SeS2", "space_group": "C2/m", "property": "point defect", "of": {"defect": "Te on S's site"}, "method": {"name": "DD-RSH-CAM supercell at one k-point, with the atoms held where r²SCAN+rVV10 left them after a search in PBEsol, and corrected for its size", "program": "VASP 6.6.1, with our DFT code for the band gap and the permittivities, and pydefect 0.10.1 for the correction"}, "notes": ["Charges from +2 to −2 were calculated, in a supercell of 48 atoms whose images lie 12.6 Å apart. There, at one mean-value k-point, away from Γ, VASP relaxed 16 defect structures with PBEsol, and then, with r²SCAN+rVV10, the best at each charge that the defect held. A relaxation stops, often at its first step in the second functional, once it is predicted to gain under 4 meV more in the first or 8 meV in the second, and that gain is counted. One that runs out of steps may have up to 50 meV left. The size correction (after Kumagai and Oba) uses a static permittivity of 12.1 to 12.3 by axis.", "An electron that might trap itself beside it wasn't sought. Only the nearest neighbours are listed, so longer bonds may be left out.", "The remaining notes are on the crystal's structure and ground state.", "The gap in r²SCAN+rVV10 is typically 20 to 30% too narrow, by our tests.", "With spin–orbit coupling a gap in r²SCAN+rVV10 is usually too narrow, so it needn't be nearer the real one than the gap without."], "structure": {"cell": {"a": 8.233, "b": 14.259, "c": 8.277, "beta": 109.37}, "sites": [["Ba", "4i", 0.2376, 0, 0.729], ["Ba", "8j", 0.246, 0.3306, 0.73], ["Te", "2a", 0, 0, 0], ["Te", "4g", 0, 0.3351, 0], ["Se", "2d", 0, 0.5, 0.5], ["S", "4h", 0, 0.167, 0.5]], "relaxed_in": "r²SCAN+rVV10", "starting_structure": "a calculated one from the Alexandria database"}, "values": {"host_band_gap_eV": 2.88, "stable_charges": [0], "transition_levels": []}, "ground_state": {"method": "r²SCAN+rVV10", "program": "our DFT code", "energy_above_hull_meV_per_atom": 26, "magnetic_order": "none"}, "notes_on_the_results": {"notes": ["VASP then ran DD-RSH-CAM on one of the defect's structures and on the perfect cell, with the atoms held. Those are the states that were stable in r²SCAN or might become so, and the hybrid hasn't tested any other charge. The valence-band top is the perfect cell's highest level, moved by r²SCAN's step from its k-point to the true top, and the gap of 2.9 eV is DD-RSH-CAM's by our DFT code. These values leave out spin–orbit coupling, which narrows the ground state's gap by 0.23 eV. DD-RSH-CAM's share of exact exchange falls from 100% at short range to 20% at long range, which is the inverse of the crystal's electronic permittivity, and is half way between at 0.4 Å.", "The defect is neutral at every Fermi level, with no level found in the gap. No positive state was found to be stable in the gap. No negative state was found to be stable in the gap.", "Counting from the valence-band top, the study from r²SCAN+rVV10's energies, in HSE06's gap of 2.3 eV, has no level in the gap.", "At a charge of 0, it has 6 Ba at 3.41 Å, where S had 6 Ba at 3.26 Å."], "on_the_method": {"known_error": "This sort of defect wasn't checked systematically, but donors' levels deeper than 0.1 eV were 0.4 eV from measured ones on average, and anion vacancies' 0.2 eV."}}, "run_times": {"this_property": ["Our DFT code, r²SCAN DFPT permittivity and Born charges with their ground state (12 atoms, 32 k-points, further k-points of its own for the field's response): 34 s on 16 vCPUs (AMD EPYC).", "Our DFT code, RPA@r²SCAN dielectric matrix at one q-point with its ground state (12 atoms, 1 k-point, 1,912 empty bands, 150 eV screening cutoff): 40 s on 16 vCPUs (Intel Xeon).", "Our DFT code, DD-RSH-CAM single point (12 atoms, 3×3×3 k-mesh): 2.4 min on 16 vCPUs (Intel Xeon).", "Our DFT code, DD-RSH-CAM's screened stand-in single point with band energies (12 atoms, 3×3×3 k-mesh, bands at 3 k-points): 2.1 min on 16 vCPUs (AMD EPYC).", "Our DFT code, r²SCAN single point, 2 runs (12 atoms): 15 s (3×3×3 k-mesh) and 36 s (100 k-points) on 4 vCPUs (AMD EPYC).", "Our DFT code, r²SCAN single point with band energies, 3 runs (12 atoms, 3×3×3 k-mesh): from 11 s (bands at 47 k-points) to 21 s (bands at 75 k-points) on 16 vCPUs (AMD EPYC), summing to 43 s.", "Our DFT code, HSE06 single point with band energies (12 atoms, 3×3×3 k-mesh, bands at 3 k-points): 3.8 min on 16 vCPUs (Intel Xeon).", "Our DFT code, r²SCAN single point with band energies (12 atoms, 36 k-points, bands at 4 k-points): 29 s on 4 vCPUs (Intel Xeon).", "Our DFT code, r²SCAN DFPT Γ-point phonons, permittivity and Born charges with their ground state (12 atoms, 32 k-points, further k-points of its own for the field's response): 98 s on 16 vCPUs (Intel Xeon).", "pydefect, finite-size charge corrections, 17 runs: 2 to 4 s each on 4 vCPUs, summing to 50 s.", "Its runs, timed or not, include those on the perfect crystal, and the semilocal search for the defect's structures."]}}